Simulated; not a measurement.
{"material": "ScAl₃ on BeTe(110)", "family": "metallic compounds on III–V and II–VI semiconductors", "design": {"semiconductor": "BeTe", "face": "(110)", "contact": "ScAl3"}, "name": "ScAl₃ on BeTe(110)", "semiconductor": "BeTe", "semiconductor_face": "(110)", "contact": "ScAl3", "contact_structure": "Cu₃Au type", "contact_space_group": "Pm-3m", "spin": "none, so any magnetic order is left out", "terminating_element": null, "segregated_element": null, "method": "Periodic cells of alternating semiconductor and contact, each with two interfaces and its own orientation of the contact, which takes the strain. The learned potential PET-MAD chose each cell's endings and arrangement. Our DFT code then relaxed all but the semiconductor's middle in r²SCAN (PAW, 480 eV). A barrier joins r²SCAN's Fermi level to the bulk's HSE06 band edges through the electrostatic potential in that middle, with spin–orbit coupling in the valence edge. It and the interface energy are means of the cell's two interfaces. The interface energy is against the bulk semiconductor and the strained contact, whose strain energy is the learned potential's, at the chemical potentials given, which are in the middle of any range that is left free, and against the pure element for any added atoms. That with no reservoir has each cell at the potentials that favour it least, of those that the two crystals allow. A relaxation has settled once its forces are under 0.12 eV/Å and the next step promises under 0.03 eV, or once they are under 0.35 eV/Å and two steps have gained under 0.03 eV.", "check_against_measurements": {"summary": "This method failed its comparison with measurements on such contacts. Against 47 published barriers of cleanly laid contacts on III–V crystals, nearly all pure metals and two on an antimony-covered face, it was 0.30 eV off (root mean square), and 0.19 eV too low on average. The difference between two contacts on one crystal was 0.22 eV off, which is worse than the 0.17 eV of predicting none, though the difference between two semiconductors under one metal did beat that. These compounds, the ordered alloys and interface energies are unchecked. So these values are this method's, and aren't known to be a real contact's.", "properties": {}}, "notes": ["with one cell, the barrier is that of the arrangement found, and another search could give a different one", "every interface is clean and at 0 K; the search lets the outer 3 to 4 Å of each crystal mix, which for a reactive metal can take up most or all of the contact, as that may be only 11 Å thick", "the search is short and can miss the lowest arrangement, and the barriers have no image lowering or band bending", "the k-mesh is shifted to leave out the zone's centre, so states at a band's very edge aren't sampled; a negative barrier means that the Fermi level lies in the band, and its size is rough", "VASP supplied the band edges' small steps from the k-mesh to the true extrema, and the spin–orbit shift", "the comparison with measurements above has no II–VI crystal; in a separate one, electron barriers on ZnS, ZnTe and CdTe were nearly 0.4 eV too low"], "caution": "Some of these results are doubtful; see the notes after them.", "electron_barrier_eV": 2.17, "hole_barrier_eV": 0.23, "hse06_band_gap_eV": 2.41, "interface_energy_J_per_m2": 0.17, "interface_energy_with_no_reservoir_J_per_m2": 1.07, "values_are": "means over the cells", "cells_without_a_result": 0, "barrier_standard_error_eV": 0.14, "barrier_standard_error_is": "from the 0.14 eV by which such a contact's cells usually scatter", "chemical_potentials_against_the_elements_eV": {"Be": -0.47, "Te": -0.47, "Sc": -0.98, "Al": -0.33}, "cells": [{"contact_face": "(110)", "contact_strains_percent": [-2.0, -2.0], "area_angstrom2": 45.3, "formula": "Al26Be24Sc12Te28", "electron_barrier_eV": 2.17, "hole_barrier_eV": 0.23, "interface_energy_J_per_m2": 0.17, "k_mesh": [4, 4, 1], "largest_force_eV_per_angstrom": 0.05, "relaxation_settled": true, "thickest_mixed_layer_angstrom": 0.0, "contact_atoms": 38, "contact_atoms_over_3.6_angstrom_from_the_semiconductors": 32, "structure_from_the_learned_potential": {"lattice_angstrom": [[4.002, 5.66, 0.0], [-4.002, 5.66, 0.0], [-2.015, 2.824, 42.444]], "species": ["Sc", "Sc", "Al", "Al", "Al", "Al", "Al", "Al", "Al", "Al", "Sc", "Sc", "Sc", "Te", "Te", "Te", "Be", "Te", "Be", "Te", "Be", "Te", "Be", "Be", "Be", "Te", "Te", "Te", "Te", "Be", "Be", "Te", "Te", "Be", "Be", "Te", "Te", "Be", "Be", "Te", "Te", "Be", "Be", "Te", "Te", "Be", "Be", "Te", "Te", "Be", "Be", "Te", "Te", "Be", "Be", "Te", "Te", "Be", "Be", "Be", "Be", "Te", "Te", "Te", "Te", "Sc", "Sc", "Sc", "Al", "Al", "Al", "Al", "Al", "Al", "Al", "Al", "Sc", "Sc", "Al", "Al", "Al", "Al", "Sc", "Sc", "Al", "Al", "Al", "Al", "Al", "Al"], "cartesian_positions_angstrom": [[0.018, 10.172, -19.362], [-0.003, 4.512, -19.362], [0.008, 1.681, -19.25], [0.008, 7.341, -19.25], [-1.992, 5.946, -17.794], [-1.991, 3.071, -17.787], [2.01, 3.124, -17.778], [2.01, 5.912, -17.768], [0.069, 10.171, -16.45], [-0.048, 4.511, -16.452], [-0.01, 7.346, -16.112], [0.029, 1.684, -16.109], [2.008, 4.46, -14.34], [2.005, 7.322, -14.078], [-1.994, 7.227, -14.017], [0.043, 4.293, -12.047], [2.006, 8.577, -12.01], [-0.03, 9.954, -12.046], [-1.994, 8.476, -11.877], [2.005, 7.117, -10.022], [-0.034, 11.328, -10.031], [-1.996, 7.028, -9.961], [0.041, 5.666, -10.031], [-1.999, 8.484, -7.998], [2.003, 8.505, -8.007], [-0.008, 9.91, -8.009], [0.014, 4.248, -8.009], [-2.001, 7.075, -6.004], [2.001, 7.075, -6.004], [-4.002, 5.66, -6.004], [0.0, 5.66, -6.004], [0.0, 9.905, -4.002], [0.0, 4.245, -4.002], [-2.001, 8.49, -4.002], [-2.001, 2.83, -4.002], [-2.001, 7.075, -2.001], [2.001, 7.075, -2.001], [0.0, 0.0, -2.001], [0.0, 5.66, -2.001], [0.0, 9.905, 0.0], [0.0, 4.245, 0.0], [2.001, 2.83, 0.0], [-2.001, 2.83, 0.0], [-2.001, 7.075, 2.001], [2.001, 7.075, 2.001], [-4.002, 5.66, 2.001], [0.0, 5.66, 2.001], [0.0, 9.905, 4.002], [0.0, 4.245, 4.002], [2.001, 2.83, 4.002], [-2.001, 2.83, 4.002], [-2.001, 7.075, 6.004], [2.001, 7.075, 6.004], [-4.002, 5.66, 6.004], [0.0, 5.66, 6.004], [-0.002, 9.852, 7.962], [-0.003, 4.278, 8.021], [2.034, 8.486, 8.027], [-2.041, 8.487, 8.027], [-0.004, 11.304, 9.878], [-0.006, 5.74, 10.008], [-2.039, 7.122, 10.049], [2.03, 7.12, 10.048], [-0.008, 10.049, 12.014], [-0.009, 4.486, 12.074], [-0.005, 1.623, 12.328], [2.015, 4.513, 14.108], [-2.027, 4.514, 14.109], [-1.952, 7.338, 14.446], [1.939, 7.338, 14.444], [-0.007, 3.077, 15.761], [-0.007, 0.292, 15.772], [-0.007, 5.902, 15.779], [-0.006, 8.77, 15.785], [-2.009, 4.507, 17.241], [1.994, 4.507, 17.241], [1.983, 7.338, 17.356], [-1.998, 7.338, 17.356], [-0.006, 8.771, 18.737], [-0.006, 3.107, 18.73], [-0.006, 5.904, 18.737], [-0.006, 0.249, 18.732], [-2.008, 4.507, 20.218], [1.994, 4.507, 20.218], [-2.008, 7.336, 20.218], [1.994, 7.336, 20.218], [-0.005, 5.907, 21.704], [-0.005, 0.242, 21.7], [-0.006, 3.11, 21.7], [-0.006, 8.767, 21.707]]}, "structure_relaxed_in_r2scan": {"lattice_angstrom": [[4.002, 5.66, 0.0], [-4.002, 5.66, 0.0], [-2.018, 2.814, 42.428]], "species": ["Sc", "Sc", "Al", "Al", "Al", "Al", "Al", "Al", "Al", "Al", "Sc", "Sc", "Sc", "Te", "Te", "Te", "Be", "Te", "Be", "Te", "Be", "Te", "Be", "Be", "Be", "Te", "Te", "Te", "Te", "Be", "Be", "Te", "Te", "Be", "Be", "Te", "Te", "Be", "Be", "Te", "Te", "Be", "Be", "Te", "Te", "Be", "Be", "Te", "Te", "Be", "Be", "Te", "Te", "Be", "Be", "Te", "Te", "Be", "Be", "Be", "Be", "Te", "Te", "Te", "Te", "Sc", "Sc", "Sc", "Al", "Al", "Al", "Al", "Al", "Al", "Al", "Al", "Sc", "Sc", "Al", "Al", "Al", "Al", "Sc", "Sc", "Al", "Al", "Al", "Al", "Al", "Al"], "cartesian_positions_angstrom": [[0.017, 10.186, -19.38], [0.002, 4.526, -19.381], [0.01, 1.696, -19.253], [0.008, 7.356, -19.253], [-1.992, 5.95, -17.801], [-1.992, 3.096, -17.811], [2.01, 3.124, -17.808], [2.01, 5.934, -17.802], [0.042, 10.186, -16.505], [-0.023, 4.526, -16.506], [-0.002, 7.363, -16.112], [0.021, 1.703, -16.111], [2.008, 4.428, -14.266], [2.01, 7.245, -14.02], [-1.992, 7.22, -13.988], [0.028, 4.287, -12.034], [2.007, 8.545, -11.979], [-0.017, 9.948, -12.034], [-1.995, 8.492, -11.845], [2.006, 7.109, -10.0], [-0.029, 11.33, -10.01], [-1.997, 7.035, -9.957], [0.038, 5.67, -10.011], [-1.999, 8.489, -7.988], [2.003, 8.503, -7.995], [-0.006, 9.909, -8.01], [0.01, 4.249, -8.01], [-2.001, 7.075, -6.004], [2.001, 7.075, -6.004], [-4.002, 5.66, -6.004], [0.0, 5.66, -6.004], [0.0, 9.905, -4.002], [0.0, 4.245, -4.002], [-2.001, 8.49, -4.002], [-2.001, 2.83, -4.002], [-2.001, 7.075, -2.001], [2.001, 7.075, -2.001], [0.0, 0.0, -2.001], [0.0, 5.66, -2.001], [0.0, 9.905, 0.0], [0.0, 4.245, 0.0], [2.001, 2.83, 0.0], [-2.001, 2.83, 0.0], [-2.001, 7.075, 2.001], [2.001, 7.075, 2.001], [-4.002, 5.66, 2.001], [0.0, 5.66, 2.001], [0.0, 9.905, 4.002], [0.0, 4.245, 4.002], [2.001, 2.83, 4.002], [-2.001, 2.83, 4.002], [-2.001, 7.075, 6.004], [2.001, 7.075, 6.004], [-4.002, 5.66, 6.004], [0.0, 5.66, 6.004], [-0.003, 9.856, 7.959], [-0.002, 4.266, 8.003], [2.03, 8.49, 8.009], [-2.035, 8.489, 8.009], [-0.005, 11.312, 9.847], [-0.005, 5.704, 9.979], [-2.028, 7.108, 10.033], [2.019, 7.107, 10.032], [-0.006, 10.04, 11.987], [-0.006, 4.405, 12.02], [-0.006, 1.587, 12.266], [2.006, 4.52, 14.111], [-2.02, 4.521, 14.111], [-1.975, 7.344, 14.504], [1.96, 7.344, 14.503], [-0.008, 3.091, 15.801], [-0.008, 0.282, 15.806], [-0.007, 5.914, 15.809], [-0.007, 8.767, 15.8], [-2.009, 4.512, 17.252], [1.995, 4.512, 17.252], [1.987, 7.343, 17.379], [-2.001, 7.343, 17.379], [-0.007, 8.791, 18.723], [-0.007, 3.124, 18.718], [-0.007, 5.894, 18.721], [-0.007, 0.243, 18.72], [-2.008, 4.514, 20.214], [1.994, 4.514, 20.214], [-2.008, 7.342, 20.213], [1.995, 7.342, 20.214], [-0.007, 5.902, 21.708], [-0.007, 0.232, 21.707], [-0.007, 3.13, 21.705], [-0.007, 8.783, 21.71]]}}], "notes_on_the_results": {"notes": ["in cell 1 the two interfaces together are rich in the semiconductor's anions, as the search could choose among a face's endings and add atoms; a real contact with fewer to draw on could have another barrier", "the search could add or remove atoms at the chemical potentials given, as if from a reservoir, and the interface energy includes what that gained; had the two crystals been their only source, with pure elements left over, the same cells would give 1.07 J/m², or less if those elements reacted in turn"]}, "run_times": ["structure search with the learned potential PET-MAD, 3 runs (90 to 130 atoms): 658 to 710 s each on 16 vCPUs (AMD EPYC).", "r²SCAN relaxation in our DFT code (90 atoms): 65 s on 16 vCPUs (Intel Xeon).", "r²SCAN single point in our DFT code (90 atoms): 179 s on 16 vCPUs (AMD EPYC)."]}